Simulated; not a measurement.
{"formula": "AgAu2Bi", "space_group": "P4/mmm", "property": "relaxed structure and formation energy", "method": {"name": "r²SCAN", "program": "dft", "known_error": "On compounds other than oxides and halides in our tests, it missed measured formation enthalpies by 0.06 eV per atom and volumes by 1.6% on average. Its competing phases and elements may have used any of our builds. Put on one zero, their energies agreed within 0.13 meV per atom in nine of ten, but about one magnetic run in fifty ended in another state."}, "notes": ["A learned potential took the relaxation's first steps, and DFT finished it. No distortion of lower symmetry was looked for, except any that an order of spins or orbitals brings, so the crystal may be unstable against one.", "The values with spin–orbit coupling rest on a further run, with no atom moved. All the others leave it out. In our tests on four compounds of Pb, formation energies lay 0.12 eV per atom below measured enthalpies on average without the coupling, and 0.03 below with it.", "The hull is built from a list of measured and predicted phases of these elements, in the same method. Most of those were relaxed by a learned potential and then loosely by DFT, which in a few left the potential's cell as it was.", "In our tests the cohesive energies of 22 transition metals missed by 0.4 eV per atom on average, and a compound carries its elements' errors in proportion.", "Without spin–orbit coupling, which lowers free atoms of Tl, Pb, Bi and Po, the cohesive energy is too high.", "The states at the Fermi level are averaged over about 0.1 eV.", "The formation energy is relative to fcc Ag, fcc Au and rhombohedral Bi.", "Our list of phases has no other structure of this formula, so none was compared."], "structure": {"cell": {"a": 4.375, "c": 4.269}, "sites": [["Ag", "1a", 0, 0, 0], ["Au", "2e", 0, 0.5, 0.5], ["Bi", "1c", 0.5, 0.5, 0]], "relaxed_in": "r²SCAN", "before_relaxation": {"source": "a calculated one from the Alexandria database", "space_group": "P4/mmm", "cell": {"a": 4.408, "c": 4.324}, "sites": [["Ag", "1a", 0, 0, 0], ["Au", "2e", 0, 0.5, 0.5], ["Bi", "1c", 0.5, 0.5, 0]]}}, "values": {"formation_energy_eV_per_atom": 0.081, "energy_above_hull_meV_per_atom": 131, "cohesive_energy_eV_per_atom": 2.92, "band_gap_eV": 0.0, "states_at_fermi_level_per_eV_per_atom": 0.3, "unenhanced_sommerfeld_coefficient_mJ_per_K2_per_mol_of_atoms": 0.71, "density_g_per_cm3": 14.44, "volume_Å3_per_atom": 20.43, "magnetic_order": "none", "formation_energy_with_spin_orbit_eV_per_atom": 0.143, "band_gap_with_spin_orbit_eV": 0.0, "states_at_fermi_level_with_spin_orbit_per_eV_per_atom": 0.34, "dimensions_of_bonding": 3, "is_polar": false, "nearest_neighbours_Å": {"Ag–Au": 3.06, "Au–Bi": 3.06}, "neighbours": {"Ag": "8 Au at 3.06 Å and 4 Bi at 3.09 Å [cuboctahedron]", "Au": "4 Ag at 3.06 Å, 4 Bi at 3.06 Å and 4 Au at 3.09 Å [cuboctahedron]", "Bi": "8 Au at 3.06 Å and 4 Ag at 3.09 Å [cuboctahedron]"}, "lowest_mixture_of_other_formulas": [{"formula": "Ag2Au3", "space_group": "P4/m", "share_of_atoms": 0.417, "formation_energy_eV_per_atom": -0.071, "structure_is_from": "OQMD"}, {"formula": "AgAu3", "space_group": "Pm-3m", "share_of_atoms": 0.333, "formation_energy_eV_per_atom": -0.06, "structure_is_from": "the Materials Project"}, {"formula": "Bi", "share_of_atoms": 0.25}], "energy_above_that_mixture_meV_per_atom": 131}, "notes_on_the_results": {"notes": ["No lower state came from starting with parallel spins."]}, "run_times": {"relaxation_and_ground_state": ["The learned potential PET-MAD, first guess at the structure, which DFT may not use (4 atoms): 11 s on 4 vCPUs (AMD EPYC).", "r²SCAN single point, 4 runs (4 atoms): from 4 s (392 k-points, spin-polarised, light settings) to 8 s (108 k-points, spin-polarised) on 4 vCPUs, summing to 25 s.", "r²SCAN relaxation (4 atoms, 432 k-points, 5 steps): 12 s on 4 vCPUs (Intel Xeon).", "r²SCAN relaxation (4 atoms, 2,592 k-points, 5 steps): 9 s on 16 vCPUs (AMD EPYC).", "r²SCAN single point with band energies (4 atoms, 588 k-points, bands at 249 k-points): 12 s on 4 vCPUs (Intel Xeon).", "r²SCAN single point with density of states (4 atoms, 2,000 k-points): 19 s on 4 vCPUs (Intel Xeon).", "r²SCAN+SOC single point with density of states (4 atoms, 2,000 k-points): 21 s on 16 vCPUs (Intel Xeon).", "Together these used 13 vCPU-minutes."]}}